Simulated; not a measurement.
{"case": "Cl as an interstitial at the interface of NiSi₂(111) on Si(111), type B", "method": "The results below are calculated by density functional theory, and not measured. Each follows the name of its functional. The learned potential PET-MAD relaxed 167 starting structures. From its lowest, the roomiest holes, forms found in other regions and displacements of the best, r²SCAN in our DFT code (PAW, 500 eV, Gaussian smearing of 0.1 eV) relaxed 34 to 0.02 eV/Å on a shifted 3×3 k-mesh, and gave the listed sites' values on 6×6. The slab has a dipole correction. Its two ends are held, at the distance that PET-MAD's relaxation or else the clean cell gave, unless r²SCAN's stress across it was over 0.3 GPa and so reset that. HSE06, also in our DFT code, ran on the whole cell at r²SCAN's structures. Its value is its difference from r²SCAN on 4×4, added to r²SCAN's. Taking that on 3×3 instead moves the energies and shifts that are given by up to 0.03 eV. For 4 of HSE06's sites our DFT code warned that a state with a gap or unpaired electrons might lie lower, which wasn't pursued. Band edges are the bulk crystal's in the same functional, placed in the cell by the potential at its atoms. For the lower density, only each region's lowest site, and any undistorted rival of a distorted one, were relaxed again by r²SCAN in a wider cell, with spin where they had it and values on 3×3. The meshes leave a change of under about 0.03 eV between the densities unresolved. A site has spin only where a moment is given. Nothing has spin–orbit coupling.", "check_against_measurements": "This method failed its check against measurements: r²SCAN missed 14 segregation and partition energies at silicides and germanides by 0.46 eV (root mean square), against 0.28 eV for guessing zero, though nearly all of those rest on one study each and about half weren't at equilibrium. Its shifts at the lowest site missed 22 measured changes in the effective barrier, mostly at unknown densities of dopant, by 0.26 eV, against 0.29 eV for guessing no change, and had the right sign for only 11 of the 15 that were 0.1 eV or more. No measurement tested the segregation energy from the semiconductor's interior, which site is lowest, the barriers themselves, or any value in HSE06 or at the lower density.", "numerical_checks": "In 24 cases at contacts, r²SCAN single points in VASP came within 0.08 eV of our DFT code's for one segregation energy each and any shift, and a finer k-mesh moved those by up to 0.04 eV. A longer search found no lower site for that energy but for a form of Se in Si that only a dense sheet can take. A slab thinner by a fifth moved four dopants' energies at one contact by up to 0.07 eV from the semiconductor's interior and 0.13 eV from the metal's.", "limits": "This is one ordered interface at 0 K, with one dopant atom in each cell. It has no steps, dislocations, vacancies, clusters or second phases, which can dominate a real sample, and nothing tests whether so much of the dopant would dissolve.", "interface": "Calculated figures here are r²SCAN's, unless another method is named. NiSi₂ (fluorite type, space group Fm-3m, with a = 5.39 Å before straining) is laid with its (111) face on Si(111), and its [−1 0 1] direction along the semiconductor's [1 0 −1]. The semiconductor has r²SCAN's own lattice, and the contact is strained to fit it, by +1.1% both along that direction and across it. That leaves it under a mean tension of 2.2 GPa, which a relaxed film lacks. That stress lowers a dopant's energy inside the contact by about 0.07 eV for each 5 Å³ that it adds, and does the opposite for one that shrinks the crystal. The Si ends in a plane of 4 Si. The next plane has 4 Si, and the one over it 4 Ni. The bonds from the semiconductor to the contact, up to 1.2 times the sum of the covalent radii, are 4 Si–Si of 2.36 Å. In type B the silicide is turned by 180° about the normal. Each Ni atom at the interface has seven Si neighbours. The slab has 29 Å of the semiconductor under 14 Å of the contact. The contact's far face is held on the strained crystal's sites, and is bare. Hydrogen closes every bond of the semiconductor's far face. The learned potential PET-MAD searched over where each crystal ends and how the two lie, with single atoms of Ni and Si added or removed, and r²SCAN relaxed 3 of its lowest structures. The lowest with no twin inside the Si was taken. Short anneals with that potential then found no lower arrangement of the same atoms. The search may have missed a lower structure, and kept only abrupt ones, so any mixing or further reaction of the two crystals is left out. The structure wasn't compared with a measured one.", "definitions": "The segregation energy is that of the cell with Cl on the lowest site found at the interface, less that with it on the lowest found in one side's interior, both as an interstitial. It is negative where the dopant prefers the interface, which reaches from about 3.1 Å under the boundary to 3.4 Å over it. The boundary is the height at which Si, below, meets NiSi₂. The energies in sites count from that lowest site at the interface. Every cell is neutral and has one dopant, so in an interior too the dopants form a sheet. Its carriers can pass to the other side, 1 to 2 nm away, so that reference isn't a bulk crystal's at a set Fermi level. The shift is the doped cell's barrier for electrons less the clean cell's, from the electrostatic potential at the deep atoms of each side, so that it includes any band bending in the first 1 to 2 nm. The barrier for holes changes by as much the other way. A barrier lies between the Fermi level and a band edge of bulk Si, and is negative where the Fermi level is in that band. Cl was also tried in place of Ni or Si, with DFT only where the potential put that near the lowest. Sites that replace different atoms are compared at the chemical potentials that the crystals Si and NiSi₂ set.", "warnings": ["Some of these results are doubtful; see the notes after them."], "dopant_density_in_1e14_per_cm2": 1.95, "segregation_energy_eV": {"from the interior of Si": {"r2SCAN": -0.93, "HSE06": -0.95}, "from the interior of NiSi₂": {"r2SCAN": -3.71, "HSE06": -3.49}}, "electron_barrier_shift_eV": {"r2SCAN": -0.53, "HSE06": -0.62}, "lowest_site_at_the_interface": {"relaxed_in": "r2SCAN", "place": "the interface", "sort": "as an interstitial", "height_over_the_boundary_A": -3.0, "neighbours": "1 Si at 2.06 Å", "largest_move_of_another_atom_A": 1.4}, "partition_energy_eV": {"inside NiSi₂ less inside Si": {"r2SCAN": 2.78, "HSE06": 2.54}}, "barriers_eV": {"r2SCAN": {"clean": {"for electrons": 0.69, "for holes": 0.09}, "doped": {"for electrons": 0.16, "for holes": 0.62}}, "HSE06": {"clean": {"for electrons": 0.87, "for holes": 0.28}, "doped": {"for electrons": 0.25, "for holes": 0.9}}}, "at_a_lower_density_in_r2SCAN": {"dopant_density_in_1e14_per_cm2": 0.49, "segregation_energy_eV": {"from the interior of Si": -0.89, "from the interior of NiSi₂": -3.79}, "electron_barrier_shift_eV": -0.15, "neighbours_at_the_interface": "1 Si at 2.07 Å"}, "over_all_sorts_of_site_in_r2SCAN": {"lowest_sort": {"at the interface": "in place of Si", "inside Si": "as an interstitial", "inside NiSi₂": "in place of Si"}, "segregation_energy_eV": {"from the interior of Si": -1.2, "from the interior of NiSi₂": -1.7}, "electron_barrier_shift_eV": -0.43}, "sites": [{"relaxed_in": "r2SCAN", "place": "the interior of Si", "sort": "as an interstitial", "height_over_the_boundary_A": -15.7, "neighbours": "2 Si at 2.18 to 2.19 Å", "largest_move_of_another_atom_A": 0.7, "counts_as_the_interface": false, "energy_eV": {"r2SCAN": 0.96}, "raises_the_upper_ends_levels_against_the_lowers_by_eV": {"r2SCAN": 0.78}}, {"relaxed_in": "r2SCAN", "place": "the interior of Si", "sort": "as an interstitial", "height_over_the_boundary_A": -12.6, "neighbours": "2 Si at 2.18 to 2.19 Å", "largest_move_of_another_atom_A": 0.7, "counts_as_the_interface": false, "energy_eV": {"r2SCAN": 0.93, "HSE06": 0.95}, "raises_the_upper_ends_levels_against_the_lowers_by_eV": {"r2SCAN": 0.74}}, {"relaxed_in": "r2SCAN", "place": "the interface", "sort": "as an interstitial", "height_over_the_boundary_A": -3.0, "neighbours": "1 Si at 2.06 Å", "largest_move_of_another_atom_A": 1.4, "counts_as_the_interface": true, "energy_eV": {"r2SCAN": 0.0, "HSE06": 0.0}, "electron_barrier_shift_eV": {"r2SCAN": -0.53, "HSE06": -0.62}}, {"relaxed_in": "r2SCAN", "place": "the interface", "sort": "as an interstitial", "height_over_the_boundary_A": -2.8, "neighbours": "10 Si at 2.42 to 2.84 Å", "counts_as_the_interface": true, "energy_eV": {"r2SCAN": 2.9}, "electron_barrier_shift_eV": {"r2SCAN": 0.06}}, {"relaxed_in": "r2SCAN", "place": "the interface", "sort": "as an interstitial", "height_over_the_boundary_A": -0.2, "neighbours": "2 Si at 2.12 to 2.15 Å", "largest_move_of_another_atom_A": 0.7, "counts_as_the_interface": true, "energy_eV": {"r2SCAN": 0.87}, "electron_barrier_shift_eV": {"r2SCAN": -0.41}}, {"relaxed_in": "r2SCAN", "place": "the interface", "sort": "as an interstitial", "height_over_the_boundary_A": -0.1, "neighbours": "10 Si at 2.55 to 2.99 Å and 3 Ni at 3.10 to 3.14 Å", "counts_as_the_interface": true, "energy_eV": {"r2SCAN": 1.63}, "electron_barrier_shift_eV": {"r2SCAN": 0.08}}, {"relaxed_in": "r2SCAN", "place": "the first atomic layer of NiSi₂", "sort": "in place of Si", "height_over_the_boundary_A": 0.5, "neighbours": "1 Si at 2.14 Å and 2 Ni at 2.61 Å", "replaces_atom": 79, "moved_off_that_site_A": 0.7, "counts_as_the_interface": true, "energy_eV": {"r2SCAN": -0.26, "HSE06": -0.26}, "electron_barrier_shift_eV": {"r2SCAN": -0.43, "HSE06": -0.5}}, {"relaxed_in": "r2SCAN", "place": "the interior of NiSi₂", "sort": "as an interstitial", "height_over_the_boundary_A": 6.7, "neighbours": "1 Ni at 2.08 Å and 2 Si at 2.13 Å", "largest_move_of_another_atom_A": 0.7, "counts_as_the_interface": false, "energy_eV": {"r2SCAN": 3.71, "HSE06": 3.49}, "raises_the_upper_ends_levels_against_the_lowers_by_eV": {"r2SCAN": 0.12}}, {"relaxed_in": "r2SCAN", "place": "the interior of NiSi₂", "sort": "in place of Si", "height_over_the_boundary_A": 7.1, "neighbours": "3 Ni at 2.30 to 2.33 Å and 2 Si at 2.56 to 2.58 Å", "replaces_atom": 105, "moved_off_that_site_A": 0.6, "counts_as_the_interface": false, "energy_eV": {"r2SCAN": 1.44}}, {"relaxed_in": "r2SCAN", "place": "the interior of NiSi₂", "sort": "in place of Si", "height_over_the_boundary_A": 7.3, "neighbours": "3 Ni at 2.29 to 2.39 Å and 1 Si at 2.53 Å", "replaces_atom": 105, "moved_off_that_site_A": 0.5, "counts_as_the_interface": false, "energy_eV": {"r2SCAN": 1.46}}], "change_in_an_electrons_potential_energy": {"about": "In r²SCAN, with the dopant on that lowest site: the median over the other atoms in slices of 4 Å, against the deep atoms of Si.", "height_over_the_boundary_A": [-30, -27, -22, -17, -14, -10, -6, -2, 2, 6, 10, 14], "eV": [0.0, 0.0, 0.0, 0.0, -0.01, -0.04, -0.05, 0.09, 0.34, 0.47, 0.54, 0.53]}, "structures": {"about": "Cartesian positions in Å, both relaxed in r²SCAN. The doped one has the lowest site at the interface, and began from PET-MAD's relaxed structure. Atoms count from 1.", "cell": [[7.6993, 0.0, 0.0], [-3.8496, 6.6678, 0.0], [0.0, 0.0, 59.7085]], "boundary_z": 38.21, "held_atoms": [1, 2, 8, 9, 15, 16, 22, 23, 29, 30, 31, 32, 111, 113, 114, 121, 123, 124, 131, 133, 134, 141, 143, 144], "clean": ["Si 3.845 2.228 7.995", "Si 5.770 3.340 8.754", "Si -1.931 3.341 11.108", "Si -0.007 4.453 11.895", "Si -0.009 4.453 14.251", "Si 1.916 5.565 15.037", "Si 1.914 5.565 17.394", "Si 1.922 5.563 7.995", "Si -0.003 0.006 8.755", "Si 7.693 0.007 11.109", "Si 1.918 1.119 11.895", "Si 1.916 1.119 14.252", "Si 3.841 2.231 15.037", "Si 3.839 2.231 17.394", "Si -0.003 2.229 7.996", "Si 1.921 3.341 8.756", "Si 1.919 3.341 11.110", "Si 3.843 4.453 11.896", "Si 3.841 4.453 14.252", "Si -1.934 5.565 15.037", "Si -1.935 5.565 17.394", "Si -1.929 5.562 7.995", "Si 3.846 0.006 8.754", "Si 3.843 0.007 11.109", "Si 5.767 1.119 11.895", "Si 5.766 1.119 14.251", "Si -0.009 2.231 15.037", "Si -0.011 2.231 17.394", "H 3.842 2.230 6.500", "H 1.920 5.561 6.500", "H 0.000 2.229 6.501", "H -1.929 5.562 6.500", "Si 7.688 0.009 18.180", "Si 7.686 0.010 20.537", "Si 1.911 1.121 21.322", "Si 1.910 1.122 23.679", "Si 3.834 2.234 24.465", "Si 3.832 2.234 26.822", "Si 5.756 3.346 27.607", "Si 5.755 3.346 29.964", "Si -0.020 4.458 30.750", "Si -0.023 4.459 33.107", "Si 1.902 5.571 33.892", "Si 5.763 3.343 18.180", "Si -1.938 3.343 20.537", "Si -0.013 4.455 21.322", "Si -0.015 4.456 23.679", "Si 1.909 5.567 24.465", "Si 1.907 5.568 26.822", "Si 7.681 0.012 27.607", "Si 7.680 0.012 29.964", "Si 1.905 1.124 30.750", "Si 1.902 1.125 33.107", "Si 3.826 2.237 33.892", "Si 3.839 0.009 18.180", "Si 3.837 0.010 20.537", "Si 5.761 1.121 21.322", "Si 5.759 1.122 23.679", "Si -0.016 2.233 24.465", "Si -0.018 2.234 26.822", "Si 1.907 3.346 27.607", "Si 1.905 3.346 29.964", "Si 3.829 4.458 30.750", "Si 3.827 4.459 33.107", "Si -1.948 5.571 33.892", "Si 1.914 3.343 18.180", "Si 1.912 3.344 20.536", "Si 3.836 4.455 21.322", "Si 3.834 4.456 23.679", "Si -1.941 5.567 24.465", "Si -1.943 5.568 26.822", "Si 3.831 0.012 27.607", "Si 3.830 0.012 29.964", "Si 5.754 1.124 30.750", "Si 5.752 1.125 33.107", "Si -0.023 2.237 33.892", "Si 1.907 5.567 36.251", "Si 7.682 0.010 37.032", "Si 7.652 0.027 39.392", "Ni 1.877 5.584 40.234", "Si 1.863 5.592 42.462", "Si 1.875 1.140 40.777", "Ni -0.063 4.481 43.215", "Si 3.831 2.233 36.251", "Si 5.757 3.344 37.032", "Si 5.728 3.361 39.393", "Ni 3.802 2.250 40.234", "Si 3.788 2.258 42.462", "Si -0.050 4.474 40.777", "Ni 1.862 1.147 43.215", "Si -1.943 5.567 36.251", "Si 3.832 0.010 37.032", "Si 3.803 0.027 39.393", "Ni -1.973 5.584 40.235", "Si -1.987 5.591 42.462", "Si 5.725 1.140 40.777", "Ni 3.787 4.481 43.215", "Si -0.018 2.233 36.251", "Si 1.907 3.344 37.032", "Si 1.878 3.361 39.392", "Ni -0.048 2.250 40.234", "Si -0.062 2.258 42.462", "Si 3.800 4.474 40.777", "Ni 5.712 1.147 43.215", "Si 5.732 1.135 45.525", "Si 1.866 3.367 43.935", "Ni 3.811 0.021 46.274", "Si 3.834 0.008 48.603", "Si -0.035 2.242 47.041", "Ni -1.935 5.562 49.360", "Si -1.929 5.558 51.691", "Si 5.766 1.115 50.157", "Ni 3.845 4.446 52.450", "Si 3.846 0.001 53.209", "Si 3.808 4.469 45.525", "Si 3.790 0.034 43.935", "Ni 1.886 3.355 46.274", "Si 1.909 3.342 48.603", "Si -1.960 5.576 47.041", "Ni -0.011 2.228 49.360", "Si -0.004 2.224 51.691", "Si 3.842 4.449 50.157", "Ni 5.770 1.112 52.450", "Si 1.921 3.335 53.209", "Si 1.883 1.135 45.525", "Si 5.715 3.368 43.935", "Ni 7.661 0.022 46.274", "Si 7.684 0.008 48.603", "Si 3.814 2.242 47.041", "Ni 1.914 5.561 49.360", "Si 1.920 5.558 51.691", "Si 1.917 1.115 50.157", "Ni -0.004 4.446 52.450", "Si 7.695 0.001 53.209", "Si -0.042 4.468 45.525", "Si 7.640 0.033 43.935", "Ni 5.736 3.355 46.274", "Si 5.759 3.342 48.603", "Si 1.890 5.576 47.041", "Ni 3.839 2.228 49.360", "Si 3.845 2.224 51.691", "Si -0.008 4.449 50.157", "Ni 1.921 1.112 52.450", "Si 5.771 3.335 53.209"], "doped": ["Si 3.845 2.228 7.589", "Si 5.770 3.340 8.348", "Si -1.935 3.344 10.703", "Si -0.012 4.456 11.491", "Si -0.017 4.459 13.848", "Si 1.907 5.572 14.630", "Si 1.903 5.575 16.986", "Si 1.922 5.563 7.589", "Si -0.003 0.006 8.349", "Si 7.689 0.010 10.704", "Si 1.914 1.122 11.492", "Si 1.908 1.125 13.850", "Si 3.833 2.238 14.635", "Si 3.828 2.241 16.994", "Si -0.003 2.229 7.590", "Si 1.921 3.341 8.350", "Si 1.915 3.344 10.705", "Si 3.839 4.456 11.491", "Si 3.834 4.459 13.847", "Si -1.943 5.571 14.636", "Si -1.947 5.574 16.995", "Si -1.929 5.562 7.589", "Si 3.846 0.006 8.348", "Si 3.839 0.011 10.703", "Si 5.763 1.123 11.490", "Si 5.758 1.126 13.847", "Si -0.018 2.238 14.636", "Si -0.023 2.241 16.994", "H 3.842 2.230 6.094", "H 1.920 5.561 6.094", "H 0.000 2.229 6.095", "H -1.929 5.562 6.094", "Si 7.674 0.018 17.778", "Si 7.669 0.021 20.135", "Si 1.897 1.135 20.904", "Si 1.894 1.139 23.253", "Si 3.806 2.245 24.065", "Si 3.797 2.247 26.423", "Si 5.742 3.372 27.117", "Si 5.746 3.383 29.438", "Si -0.087 4.459 30.360", "Si -0.164 4.418 32.733", "Si 1.855 5.582 32.962", "Si 5.751 3.352 17.785", "Si -1.953 3.356 20.146", "Si -0.027 4.469 20.927", "Si -0.031 4.473 23.287", "Si 1.889 5.583 24.093", "Si 1.882 5.586 26.461", "Si 7.663 0.034 27.235", "Si 7.658 0.036 29.605", "Si 1.868 1.141 30.453", "Si 1.847 1.135 32.844", "Si 3.772 2.238 33.657", "Si 3.828 0.018 17.776", "Si 3.825 0.020 20.132", "Si 5.745 1.132 20.930", "Si 5.740 1.134 23.291", "Si -0.024 2.244 24.055", "Si -0.023 2.244 26.408", "Si 1.880 3.358 27.244", "Si 1.876 3.354 29.616", "Si 3.857 4.444 30.311", "Si 3.865 4.408 32.659", "Si -2.020 5.589 33.676", "Si 1.901 3.355 17.776", "Si 1.897 3.359 20.132", "Si 3.818 4.469 20.930", "Si 3.812 4.473 23.290", "Si -1.960 5.596 24.053", "Si -1.966 5.607 26.405", "Si 3.799 0.033 27.241", "Si 3.788 0.040 29.612", "Si 5.722 1.214 30.297", "Si 5.694 1.240 32.639", "Si -0.083 2.226 33.671", "Si 1.828 5.572 37.659", "Si 7.709 0.078 37.111", "Si 7.717 0.099 39.435", "Ni 1.836 5.595 40.032", "Si 1.846 5.592 42.361", "Si 1.839 1.157 40.878", "Ni -0.055 4.494 43.208", "Si 3.792 2.257 36.096", "Si 5.696 3.360 36.959", "Si 5.688 3.375 39.373", "Ni 3.769 2.271 40.253", "Si 3.777 2.264 42.486", "Si -0.081 4.492 40.796", "Ni 1.848 1.148 43.235", "Si -2.014 5.565 36.115", "Si 3.682 0.072 37.055", "Si 3.659 0.100 39.398", "Ni -2.008 5.585 40.266", "Si -2.001 5.586 42.495", "Si 5.685 1.151 40.784", "Ni 3.751 4.494 43.202", "Si -0.098 2.250 36.111", "Si 1.844 3.268 37.038", "Si 1.841 3.257 39.388", "Ni -0.093 2.277 40.259", "Si -0.081 2.265 42.491", "Si 3.755 4.489 40.794", "Ni 5.697 1.125 43.196", "Si 5.730 1.121 45.520", "Si 1.851 3.371 43.953", "Ni 3.811 0.019 46.284", "Si 3.839 0.004 48.609", "Si -0.040 2.241 47.039", "Ni -1.932 5.554 49.359", "Si -1.929 5.558 51.691", "Si 5.769 1.113 50.160", "Ni 3.845 4.446 52.450", "Si 3.846 0.001 53.209", "Si 3.794 4.471 45.522", "Si 3.779 0.035 43.952", "Ni 1.885 3.351 46.287", "Si 1.915 3.337 48.611", "Si -1.962 5.570 47.039", "Ni -0.010 2.226 49.359", "Si -0.004 2.224 51.691", "Si 3.845 4.446 50.159", "Ni 5.770 1.112 52.450", "Si 1.921 3.335 53.209", "Si 1.882 1.132 45.542", "Si 5.700 3.369 43.921", "Ni 7.659 0.019 46.283", "Si 7.689 0.003 48.609", "Si 3.815 2.241 47.041", "Ni 1.918 5.558 49.363", "Si 1.920 5.558 51.691", "Si 1.920 1.112 50.154", "Ni -0.004 4.446 52.450", "Si 7.695 0.001 53.209", "Si -0.034 4.471 45.526", "Si 7.623 0.034 43.949", "Ni 5.733 3.352 46.246", "Si 5.763 3.337 48.592", "Si 1.889 5.573 47.048", "Ni 3.846 2.226 49.361", "Si 3.845 2.224 51.691", "Si -0.006 4.446 50.159", "Ni 1.921 1.112 52.450", "Si 5.771 3.335 53.209", "Cl 2.120 5.827 34.993"]}, "notes_on_the_results": {"warnings": ["At the interface r²SCAN puts Cl 0.26 eV lower in place of Si, so the main values aren't those of its lowest site.", "On some of the other sites r²SCAN's Fermi level reaches a band edge, which limits their shifts.", "Inside NiSi₂, r²SCAN puts Cl 2.27 eV lower in place of Si, so the main value from there isn't counted from its lowest site.", "At the interface, a form with Cl in place of Si was set aside, in which an atom beside Cl bonds to one beside its copy in the next cell, as only a dense sheet allows. In this cell r²SCAN puts it 0.06 eV under the lowest site that is listed there, on the relaxations' k-mesh.", "Inside Si, a form with Cl in place of Si was set aside, in which an atom beside Cl bonds to one beside its copy in the next cell, as only a dense sheet allows. In this cell r²SCAN puts it 0.71 eV under the lowest site that is listed there, on the relaxations' k-mesh."]}, "run_times": ["r²SCAN relaxation in our DFT code, 71 runs (144 to 145 atoms): 96 to 2,005 s each on 16 vCPUs (AMD EPYC, Intel Xeon).", "search of the dopant's sites with the learned potential PET-MAD (144 atoms): 628 s on 16 vCPUs (AMD EPYC).", "r²SCAN single point in our DFT code, 25 runs (2 to 145 atoms): 3 to 388 s each on 16 vCPUs (AMD EPYC, Intel Xeon).", "HSE06 single point in our DFT code, 8 runs (144 to 145 atoms): 219 to 400 s each on 32 vCPUs (AMD EPYC).", "HSE06 single point in our DFT code, 2 runs (144 atoms): 699 to 769 s each on 60 vCPUs (Intel Xeon).", "HSE06 single point in our DFT code (2 atoms): 7 s on 16 vCPUs (AMD EPYC).", "r²SCAN relaxation in our DFT code, 4 runs (576 to 577 atoms): 693 to 1,488 s each on 60 vCPUs (AMD EPYC, Intel Xeon).", "r²SCAN single point in our DFT code, 4 runs (576 to 577 atoms): 730 to 798 s each on 60 vCPUs (AMD EPYC, Intel Xeon).", "r²SCAN band edges of a bulk crystal in our DFT code, 2 runs (2 atoms): 5 s each on 16 vCPUs (AMD EPYC).", "HSE06 band edges of a bulk crystal in our DFT code (2 atoms): 7 s on 16 vCPUs (AMD EPYC)."]}